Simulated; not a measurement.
{"formula": "MnPo2O6", "space_group": "P2_1/c", "property": "relaxed structure and formation energy", "method": {"name": "r²SCAN+U (U = 1.7 eV on Mn)", "program": "our DFT code", "known_error": "On oxides and halides with a U in our tests, it missed measured formation enthalpies by 0.03 eV per atom and volumes by 1% on average."}, "notes": ["DFT took every step of the relaxation. No distortion of lower symmetry was looked for, except any that an order of spins or orbitals brings, so the crystal may be unstable against one.", "The values with spin–orbit coupling rest on a further run, with no atom moved and the spins started along c. All the others leave it out. In our tests on six compounds, our DFT code and VASP differed by 0.01 eV per atom on average in the coupling's effect on the formation energy.", "The hull is built from a list of measured and predicted phases of these elements, in the same method. Most of those were relaxed by a learned potential and then loosely by DFT, which in a few left the potential's cell as it was.", "The energies of the metals with a U, and of O₂, F₂ and Cl₂, each have a shift that is fitted to measured formation enthalpies.", "The density takes Po's mass number as 209.", "A label such as O1 counts that element's sites, in the structure's order.", "Our list of phases has no other structure of this formula, so none was compared.", "Nearly all the compounds of Po from which the hull is built are copies of like elements' compounds, so a missing competing phase is likelier than usual.", "Polonium has no stable isotope, so this crystal is radioactive.", "Without spin–orbit coupling, the gap in r²SCAN+U of a compound of Pb, Bi or Po can be far wider than the real one, as it is in PbTe and Bi₂Te₃.", "With spin–orbit coupling a gap in r²SCAN+U is usually too narrow, so it needn't be nearer the real one than the gap without.", "r²SCAN+U can choose the wrong magnetic order, or give one to a crystal that really has none."], "structure": {"cell": {"a": 5.212, "b": 6.484, "c": 8.975, "beta": 124.19}, "sites": [["Mn", "2a", 0, 0, 0], ["Po", "4e", 0.3011, 0.1315, 0.7805], ["O", "4e", 0.1436, 0.0688, 0.2389], ["O", "4e", 0.2543, 0.7402, 0.5851], ["O", "4e", 0.334, 0.147, 1.0231]], "relaxed_in": "r²SCAN+U (U = 1.7 eV on Mn)", "before_relaxation": {"source": "a guess, made by putting other elements into another crystal's structure, with its cell estimated from like compounds, by learned potentials and a fit to DFT's volumes", "left_out_as_compressed": true, "compared_with": "the relaxed cell, which is over 3% larger"}}, "values": {"formation_energy_eV_per_atom": -1.375, "energy_above_hull_meV_per_atom": 29, "band_gap_eV": 2.41, "gap_is_direct": false, "least_direct_gap_eV": 2.49, "density_g_per_cm3": 7.53, "volume_Å3_per_atom": 13.94, "magnetic_order": "ferromagnetic", "kind_of_order_is_decided_in_this_method": true, "net_moment_μB_per_formula_unit": 3.0, "formation_energy_with_spin_orbit_eV_per_atom": -1.244, "band_gap_with_spin_orbit_eV": 2.16, "dimensions_of_bonding": 3, "is_polar": false, "nearest_neighbours_Å": {"Mn–O": 1.89, "Po–O": 2.04}, "neighbours": {"Mn": "6 O (4 at 1.89 and 2 at 1.91 Å) [MnO₆ octahedron]", "Po": "6 O (3 at 2.04 to 2.09 and 3 at 2.49 to 2.81 Å) [2 more O at 3.02 to 3.03 Å]", "O1": "1 Mn at 1.89 Å and 2 Po at 2.06 and 2.58 Å", "O2": "1 Mn at 1.91 Å and 1 Po at 2.04 Å (Mn–O–Po 105°)", "O3": "1 Mn at 1.89 Å and 3 Po (1 at 2.09, 1 at 2.49 and 1 at 2.81 Å)"}, "shortest_distances_of_other_pairs_Å": {"Mn–Po": 3.13, "Po–Po": 3.68}, "lowest_mixture_of_other_formulas": [{"formula": "PoO2", "space_group": "Pbca", "share_of_atoms": 0.667, "formation_energy_eV_per_atom": -1.189, "structure_is_by_analogy": true}, {"formula": "MnO2", "space_group": "P4_2/mnm", "share_of_atoms": 0.333, "formation_energy_eV_per_atom": -1.836, "structure_is_from": "the Materials Project"}], "energy_above_that_mixture_meV_per_atom": 29}, "notes_on_the_results": {"notes": ["Through its 6 O, Mn shares edges with 6 Po. Through its 6 O, Po shares edges with 3 Mn and 1 Po, and corners with 6 Po (Po–O–Po 99 to 151°).", "The formation energy is relative to Mn's fitted energy, simple cubic Po and O₂'s fitted energy.", "The PoO₂ in the mixture lies 73 meV per atom below a measured form, which is in space group Fm-3m (COD 1534201).", "The relaxed crystal is itself among the listed phases, one built by analogy with a form of MnSe₂O₆.", "Occupations of the d shells' natural orbitals, out of 1 for each spin, with U = 1.7 eV on Mn: Mn, majority 0.99 × 3, 0.49, 0.48 and minority 0.34, 0.33, 0.14, 0.12, 0.11.", "The band gap is indirect, from a point near k = (0, 0.28, 0) to Γ. At their nearest, the two edges' k-points lie 0.27 Å⁻¹ apart. Both edges of the gap belong to the majority spin. The least direct gap within one spin lies at Γ. Here k is in the reciprocal axes of the conventional cell."]}, "run_times": {"relaxation_and_ground_state": ["Our DFT code, r²SCAN+U single point, 7 runs (18 atoms): from 36 s (36 k-points, light settings) to 69 s (48 k-points, spin-polarised) on 4 vCPUs (Intel Xeon), summing to 6.7 min.", "Our DFT code, r²SCAN+U single point, 13 runs (spin-polarised): from 11 s (18 atoms, 36 k-points, light settings) to 3.0 min (36 atoms, 80 k-points) on 16 vCPUs (Intel Xeon), summing to 10 min.", "Our DFT code, r²SCAN+U relaxation (18 atoms, 48 k-points, spin-polarised, 15 steps): 89 s on 16 vCPUs (AMD EPYC).", "Our DFT code, r²SCAN+U single point with band energies, 3 runs (18 atoms, spin-polarised): from 19 s (24 k-points, bands at 17 k-points) to 98 s (160 k-points, bands at 97 k-points) on 16 vCPUs (Intel Xeon), summing to 2.8 min.", "Our DFT code, r²SCAN+U+SOC single point with band energies, 2 runs (18 atoms, 24 k-points): 2.3 min (bands at 17 k-points) and 9.4 min (with a search for the band edges over many further k-points) on 16 vCPUs.", "Together these used 7.5 vCPU-hours."]}}